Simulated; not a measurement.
{"material": "amorphous As₅₀Ga₁₇Te₃₃", "nominal_atomic_percent": {"As": 50.0, "Ga": 17.0, "Te": 33.0}, "how_its_cells_were_made": "A learned potential (a NEP) cooled 6 melts of about 100 atoms (starting temperature 1200 K) at 0.7 K/ps, under 0.3 GPa, and another, PET-MAD, annealed them. VASP, in r²SCAN+rVV10 without spin, then relaxed each glass's atoms and volume at 0 K. The melts were cooled under a load, which was chosen to bring six trial glasses near their measured densities. So fast a quench leaves more disorder than a real glass has, and the composition may really crystallise or unmix.", "cell": "Number 1 of 6. One cell's values scatter about the glass's.", "atoms_in_the_cell": {"As": 49, "Ga": 17, "Te": 32}, "structure": {"method": "A learned potential's quench, last relaxed in r²SCAN+rVV10 by our DFT code.", "cubic_cell_side_angstrom": 14.235, "positions_angstrom": {"As": [[7.61, 11.98, 4.93], [8.48, 1.88, 13.94], [3.19, 13.72, 0.07], [0.49, 2.05, 10.41], [12.74, 1.46, 13.02], [1.72, 5.59, 6.76], [3.32, 6.43, 5.12], [2.33, 6.44, 9.04], [8.34, 10.08, 9.98], [6.76, 10.34, 6.6], [6.51, 13.73, 2.05], [11.52, 2.69, 2.08], [6.25, 1.57, 0.73], [4.34, 7.9, 8.93], [11.48, 1.69, 4.33], [11.72, 0.58, 0.86], [0.73, 13.43, 5.21], [10.73, 10.75, 0.75], [7.75, 6.61, 10.2], [0.85, 7.73, 7.56], [11.48, 2.55, 11.13], [6.11, 4.75, 7.35], [12.84, 13.39, 12.28], [9.5, 14.01, 0.42], [6.44, 4.54, 4.92], [0.9, 10.57, 12.41], [12.48, 9.41, 3.28], [8.28, 5.68, 7.92], [5.79, 8.68, 0.73], [1.66, 2.17, 12.71], [9.14, 3.35, 1.62], [4.02, 13.83, 2.42], [4.3, 10.68, 6.3], [9.32, 9.22, 2.07], [4.01, 2.64, 12.22], [13.42, 2.88, 5.3], [6.91, 12.0, 0.29], [0.89, 13.53, 7.69], [13.85, 11.4, 7.18], [1.15, 1.54, 4.61], [4.0, 4.07, 4.79], [5.04, 0.54, 13.05], [7.12, 10.29, 2.06], [13.38, 4.14, 10.59], [3.24, 10.02, 8.4], [12.8, 4.4, 8.2], [12.59, 13.08, 5.84], [12.73, 9.27, 0.8], [0.13, 11.1, 0.5]], "Ga": [[5.03, 6.92, 6.82], [4.22, 5.77, 0.84], [9.56, 10.64, 4.16], [1.07, 3.59, 1.93], [1.73, 6.72, 13.27], [3.94, 1.42, 10.05], [10.35, 13.16, 12.5], [4.46, 11.65, 0.02], [9.88, 3.31, 5.27], [6.49, 13.51, 8.22], [11.97, 13.63, 10.03], [9.03, 7.18, 5.99], [10.13, 4.42, 11.92], [7.92, 6.12, 13.71], [1.65, 10.0, 2.04], [9.79, 11.0, 8.21], [4.15, 11.32, 10.28]], "Te": [[3.48, 9.87, 12.52], [2.18, 2.6, 8.52], [10.26, 6.87, 10.84], [6.62, 6.36, 1.81], [0.09, 8.13, 11.82], [7.55, 2.17, 4.8], [0.56, 9.46, 4.34], [4.14, 6.04, 12.51], [3.89, 11.18, 2.71], [12.68, 7.0, 8.37], [10.33, 5.31, 0.2], [10.09, 10.56, 12.06], [9.47, 0.15, 10.34], [10.28, 5.72, 4.31], [10.58, 9.31, 6.27], [2.7, 13.42, 10.74], [0.56, 1.06, 2.11], [6.71, 12.09, 10.52], [12.28, 11.08, 9.3], [8.88, 13.21, 6.96], [0.48, 4.37, 13.73], [7.44, 4.34, 11.72], [6.3, 1.67, 9.04], [2.15, 7.32, 1.6], [12.9, 0.8, 8.04], [7.38, 8.52, 12.9], [10.12, 3.63, 8.03], [6.75, 8.21, 5.1], [11.71, 12.03, 3.29], [3.73, 3.5, 2.19], [4.4, 13.25, 6.66], [14.07, 4.92, 3.77]]}}, "density": {"method": "The volume that VASP's r²SCAN+rVV10 gave after the learned potential's quench.", "known_error": "It was about 4% under the measured density in 32 chalcogenide glasses and films.", "g_per_cm3": 5.15}, "thermal_conductivity": {"method": "Calculated by the harmonic theory of Allen and Feldman, in r²SCAN+rVV10 without spin, by our plane-wave PAW DFT code. That relaxed the cell's atoms again at its volume, to 0.003 eV/Å, and found its force constants by perturbation theory, at 420 eV and Γ. They were interpolated to 4×4×4 wavevectors. The long-ranged forces of the Born charges are left out in this cell, where the filled and empty levels at that k-point, which may be a defect's, lie within 0.5 eV, and the levels there are smeared by 0.05 eV. A mode's diffusivity sums its couplings to the others by the heat flux, and we gave that sum's delta function a Gaussian's standard deviation of 0.42 meV, which is four spacings of the lower half of the modes. The modes have Bose–Einstein statistics, and the structure is frozen at every temperature. Anharmonicity, the long free paths of sound waves, any electrons' heat and a film's interfaces are left out.", "known_error": "It usually reads low, and it failed its check on changes. For about 35 chalcogenide glasses and films at room temperature, it gave a median of about 0.75 of the measured value, and 0.6 to 1.15 for eight in ten. Most bulk selenides read about 0.7, as did Ge₂Sb₂Te₅, the best-measured film, while one laboratory's films and two Te-rich glasses mostly read high. It followed the changes among bulk Ge–Ga–Se glasses, but among like tellurides it did worse than assuming none. Other temperatures are unchecked, and many such glasses soften or crystallise below 600 K.", "at_300_k_w_per_m_k": 0.145, "along_x_y_and_z_at_300_k_w_per_m_k": [0.146, 0.13, 0.158], "by_temperature_w_per_m_k": {"100 K": 0.132, "150 K": 0.14, "200 K": 0.143, "250 K": 0.144, "300 K": 0.145, "400 K": 0.146, "500 K": 0.146, "600 K": 0.146}}, "run_times": ["r²SCAN+rVV10 relaxation, perturbation theory and Allen–Feldman sums in our DFT code (98 atoms): 3,525 s on 16 vCPUs (AMD EPYC)."]}